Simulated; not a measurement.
{"formula": "HfGa2Al8", "space_group": "Immm", "property": "Bader charges", "method": {"name": "r²SCAN, with Bader's analysis of the density", "program": "our DFT code", "known_error": "In our tests on over 100 crystals, our DFT code's and VASP's mean charges of an element differed by 0.01 e in the median, and by about 0.3 e at most, in perchlorates, where our DFT code's match a calculation with all the electrons."}, "notes": ["Sites are numbered by element in the order of the structure's list, and are given only where an element's atoms differ by 0.05 e or more.", "A Bader charge is not an oxidation state: in a salt it's usually smaller, and in an alloy it also counts how the atoms share the space.", "Our own script averages the atoms' charges, and gives any maximum of the density on a bond between two like atoms of a non-metal or metalloid to those atoms.", "Electrons between the atoms, as in an electride, count as an atom's unless the density has a maximum there.", "The values leave out spin–orbit coupling."], "structure": {"cell": {"a": 3.872, "b": 8.157, "c": 12.142}, "sites": [["Hf", "2a", 0, 0, 0], ["Ga", "4i", 0, 0, 0.3608], ["Al", "4h", 0, 0.2473, 0.5], ["Al", "4j", 0.5, 0, 0.1781], ["Al", "8l", 0, 0.2513, 0.1662]], "relaxed_in": "r²SCAN", "starting_structure": "a calculated one from the Alexandria database"}, "values": {"mean_charges_e": {"Hf": 0.72, "Ga": -0.88, "Al": 0.13}, "charges_of_unlike_sites_e": {"Al1": 0.42, "Al2": 0.18, "Al3": -0.04}, "mean_basin_volumes_Å3": {"Hf": 16.8, "Ga": 23.4, "Al": 16.0}}, "ground_state": {"method": "r²SCAN", "program": "our DFT code", "energy_above_hull_meV_per_atom": 67, "magnetic_order": "none"}, "run_times": {"this_property": ["Our DFT code, r²SCAN single point with Bader charges (11 atoms, 432 k-points): 43 s on 4 vCPUs (AMD EPYC)."]}}